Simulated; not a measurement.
{"defect": "interstitial O", "place": "0.5 Å into the amorphous SiO₂ from interface 2, orthorhombic Hf₀.₅Zr₀.₅O₂(100) over amorphous SiO₂", "stack": "orthorhombic Hf₀.₅Zr₀.₅O₂(100) on amorphous SiO₂", "series": ["interstitial O in a stack of orthorhombic Hf₀.₅Zr₀.₅O₂(100) on amorphous SiO₂, by its depth at interface 2, orthorhombic Hf₀.₅Zr₀.₅O₂(100) over amorphous SiO₂"], "model": "The clean cell has 261 atoms and is 11.3 × 11.3 Å in the plane. It repeats 13 Å of orthorhombic Hf₀.₅Zr₀.₅O₂ and 13 Å of amorphous SiO₂, with no vacuum. The periodic stack has 13 Å of orthorhombic Hf₀.₅Zr₀.₅O₂(100), at its own lattice, and 13 Å of amorphous SiO₂, with two abrupt interfaces and no hydrogen. The crystal's longest axis is normal to the interfaces, so it is polarised along them, and not across them. The glass was melted and quenched between the crystal's faces, with springs to keep the crystal whole, on the learned potential NEP89, and then annealed on the learned potential PET-MAD, while a restraint kept the layers from polarising along the normal. This one was chosen from 8 that r²SCAN relaxed, by their energies, gaps, built-in fields and odd coordinations. It was made with Hf, of which Zr then replaced half, in an ordered pattern. r²SCAN aged it by keeping whichever of 252 local disturbances lowered it, and relaxed its atoms and its period. It is one model of many possible local structures.", "method": "Plane-wave PAW DFT in our DFT code, with waves that fade out about a cutoff of 510 eV and end at 561, the one k-point (¼, ¼, ¼) and 0.01 eV of Gaussian smearing. The meta-GGA r²SCAN and the screened hybrid HSE06 each relaxed all the atoms, at a fixed lattice. The learned potential PET-MAD, which knows no charge, relaxed 72 starts near this site and proposed 22 forms. Rough neutral single points, and then the relaxed states' orbitals, suggested which charges could be stable with the Fermi level between about -0.5 and 7.0 eV on HSE06's scale below. No charge past ±4 was tried, nor past ±2 in a cell that differs from the clean one only by an O atom or an added H. r²SCAN relaxed the likeliest forms, and some that were built by rule, with the charge +1, 0, −1 or −2. In each charge that it held, it also relaxed any new form among the lowest two that another learned potential found from those forms and 32 or more distortions. That search had two rounds, whose starts and forms are counted together, repeats included. The second had more and other distortions, and handed up to twice as many forms to r²SCAN. HSE06 relaxed the lowest of them and further starts, with the charge +1, 0, −1 or −2. Each charge's lowest state was then solved again, in every functional, with a free spin and a search for lower electronic states. A charge counts only if it stays at the defect. Its periodic images are removed by this study's own solution of Komsa and Pasquarello's model, with a Gaussian charge and a fitted dipole between layers of calculated permittivity, lined up at the far atoms. As a check, HSE06 relaxed each state again in a cell of twice the area, without that search. A layer's band edges are calculated apart, in the same functional on a k-mesh, and lined up by the potential at its inner atoms. They are the bulk material's, and lack a thin layer's confinement, though a monolayer's are those of the lone sheet. A crystal's have r²SCAN's shift from spin–orbit coupling, which nothing else has, and a glass's lie in the tails of its bands. No energy has vibrations or temperature.", "known_errors": "Against 10 measured levels of dangling bonds at Si and SiC under SiO₂, HSE06 was 0.58 eV off on average (28% of the gap). That failed our check, as it did no better between like cases than predicting no change. On Si its +1/0 levels were on average 0.31 eV too low (28%), and its 0/−1 levels 0.13 eV too high (12%). On SiC those of a C adatom over a second-layer C, which may not be the measured centre, were 2.01 eV too high (62%). Against 46 measured levels of main-group defects in bulk crystals, placed in the middle of such stacks' channels, HSE06 gave a value for 43, and was 0.13 eV off on average (7% of the gap). That missed our marks, but beat predicting no change between like cases. Against 24 measured levels of transition metals placed likewise, HSE06 was 0.18 eV off on average (13% of the gap). That passed our check. Against 9 measured levels in insulators, which are less surely assigned, HSE06 gave a value for 7, and was 0.54 eV off on average (8% of the insulator's calculated gap), mostly too low. That missed our marks, but beat predicting no change between like cases. Against 36 measured valence offsets at insulators, HSE06 was 0.73 eV off on average (36% of their size), mostly too low. That missed our marks, but beat predicting no change between like cases. HSE06's isotropic hyperfine couplings were a median of 22% from 9 measured ones. That missed our marks, but beat predicting no change between like cases. A 4×4 k-mesh moved r²SCAN's formation energies of seven defects by up to 0.03 eV (about 1%) in a stack on Si that is 12 Å wide, and a Si vacancy's by 0.18 eV (about 5%) in one of 11 Å. The search for forms had one round unless the method says two, and it can miss a lower one, above all in a glass. After one round, a harder search put some charge over 0.1 eV lower in r²SCAN in 18 of 70 random defects, by 0.55 eV on average (19% of those formation energies) and up to 1.3. After two, a third round did so in 8 of 50 others, by 0.47 eV on average (23% of those formation energies) and up to 1.0. A state with fewer than two unpaired electrons had our DFT code's light search for lower electronic states, and its standard one lowered none of 180 such states. In 139 defects, VASP's r²SCAN levels on the same structures differed by 0.02 eV on average (0.8% of the first layer's HSE06 gap).", "notes": ["In charge 0 the atoms ended in different forms in HSE06 and r²SCAN, so part of their difference is one of structure.", "In HSE06's charge −1 the added atom has displaced one of the stack's own, which leaves O258 as the interstitial. ", "The defect may have further levels in its own layer's wider gap, since a charge whose orbital lies in the bands of orthorhombic Hf₀.₅Zr₀.₅O₂ can't be kept on it here."], "conventions": "Edges, levels and orbitals count from each functional's own valence edge of orthorhombic Hf₀.₅Zr₀.₅O₂, where that layer comes nearest to the defect. A formation energy has the Fermi level there, and exchanges atoms with O₂ molecules. Atoms keep their numbers in the clean stack. The near atoms' places count from the defect's centre, with z across the layers. Each is at its periodic image nearest that, so a bond may cross the cell's edge. An IAO charge is an atom's charge in our DFT code's intrinsic atomic orbitals. A distortion includes any shift of whole layers against each other, which so small a cell can exaggerate.", "band_edges_eV": {"HSE06": {"orthorhombic Hf₀.₅Zr₀.₅O₂": {"valence": 0.0, "conduction": 5.57}, "amorphous SiO₂": {"valence": -0.47, "conduction": 7.0}}, "HISS": {"orthorhombic Hf₀.₅Zr₀.₅O₂": {"valence": 0.0, "conduction": 6.44}, "amorphous SiO₂": {"valence": -0.49, "conduction": 8.05}}, "TASK": {"orthorhombic Hf₀.₅Zr₀.₅O₂": {"valence": 0.0, "conduction": 5.2}, "amorphous SiO₂": {"valence": -0.45, "conduction": 8.04}}, "r²SCAN": {"orthorhombic Hf₀.₅Zr₀.₅O₂": {"valence": 0.0, "conduction": 4.45}, "amorphous SiO₂": {"valence": -0.37, "conduction": 6.0}}, "G₀W₀ from HSE06, in the bulk crystal, on HSE06's scale, with no like correction to the defect's levels": {"known_error": "G₀W₀'s edges aren't shown to be better than the hybrids'. It has no vertex terms or vibrations, its gap of Si is 1.41 eV, or 26% over the 1.12 measured at room temperature, and a start from r²SCAN made seven crystals' gaps 6 to 15% narrower.", "orthorhombic Hf₀.₅Zr₀.₅O₂": {"valence": -0.77, "conduction": 5.62}}}, "lowest held charges as the Fermi level rises through the gap of orthorhombic Hf₀.₅Zr₀.₅O₂": {"HSE06": ["0", "−2"], "HISS": ["0", "−1", "−2"], "TASK": ["0", "−2"], "r²SCAN": ["0", "−1", "−2"]}, "charge_transition_levels": [{"charges": "0/−1", "eV": {"HSE06": 1.72, "HISS": 2.18, "TASK": 1.12, "r²SCAN": 0.85}, "against orthorhombic Hf₀.₅Zr₀.₅O₂": {"in the gap": ["HSE06", "HISS", "TASK", "r²SCAN"]}, "in_HSE06": {"both_charges_can_be_the_lowest": false, "mass_weighted_distortion_angstrom_root_u": 6.9, "note": "The two charges differ in their bonds, so the distortion and any relaxation energy include that rebonding, which may have a barrier.", "from the edges of orthorhombic Hf₀.₅Zr₀.₅O₂, eV": {"over_valence": 1.72, "under_conduction": 3.85}, "from the edges of amorphous SiO₂, eV": {"over_valence": 2.18, "under_conduction": 5.29}, "eV in a cell of twice the area": 1.71}}, {"charges": "0/−2", "eV": {"HSE06": 1.67, "HISS": 2.22, "TASK": 1.06, "r²SCAN": 0.87}, "against orthorhombic Hf₀.₅Zr₀.₅O₂": {"in the gap": ["HSE06", "HISS", "TASK", "r²SCAN"]}, "in_HSE06": {"both_charges_can_be_the_lowest": true, "mass_weighted_distortion_angstrom_root_u": 10.5, "note": "The two charges differ in their bonds, so the distortion and any relaxation energy include that rebonding, which may have a barrier.", "from the edges of orthorhombic Hf₀.₅Zr₀.₅O₂, eV": {"over_valence": 1.67, "under_conduction": 3.9}, "from the edges of amorphous SiO₂, eV": {"over_valence": 2.13, "under_conduction": 5.34}, "eV in a cell of twice the area": 1.64}}, {"charges": "−1/−2", "eV": {"HSE06": 1.61, "HISS": 2.26, "TASK": 0.99, "r²SCAN": 0.9}, "against orthorhombic Hf₀.₅Zr₀.₅O₂": {"in the gap": ["HSE06", "HISS", "TASK", "r²SCAN"]}, "in_HSE06": {"both_charges_can_be_the_lowest": false, "mass_weighted_distortion_angstrom_root_u": 6.2, "note": "The two charges differ in their bonds, so the distortion and any relaxation energy include that rebonding, which may have a barrier.", "from the edges of orthorhombic Hf₀.₅Zr₀.₅O₂, eV": {"over_valence": 1.61, "under_conduction": 3.95}, "from the edges of amorphous SiO₂, eV": {"over_valence": 2.08, "under_conduction": 5.39}, "at the fixed atoms of charge −1": {"vertical_level_eV": 3.86, "relaxation_energy_eV": 2.25}, "at the fixed atoms of charge −2": {"vertical_level_eV": 0.16, "relaxation_energy_eV": 1.46}, "eV in a cell of twice the area": 1.56}}], "U = E(q+1) + E(q−1) − 2E(q), in eV, by q": {"−1": {"HSE06": -0.1, "HISS": 0.08, "TASK": -0.12, "r²SCAN": 0.05}}, "charge_states": [{"charge": "0", "formation_energy_eV": {"HSE06": 2.05, "HISS": 2.09, "r²SCAN": 1.89}, "in_HSE06": {"net_spin_moment_mu_B": 0, "atoms": [{"atom": "O262", "bonds_angstrom": {"O201": 1.461, "Zr2": 2.124}, "bond_angles_degrees": [75.8], "iao_charge": -0.41}], "new_bonds_angstrom": {"Zr2–O262": 2.12, "O201–O262": 1.46}, "largest_move_of_a_host_atom_angstrom": {"within 5 Å": 0.16, "beyond": 0.1}, "localised_orbitals": [{"eV": -0.11, "spin": "both", "filling": 1.0, "share_on_the_near_atoms": 0.51, "largest_shares": {"O262": 0.26, "O230": 0.1, "O139": 0.07, "O208": 0.06}}], "included_correction_for_periodic_images_eV": 0.0, "near_atoms_angstrom": {"O262": [0.0, 0.0, 0.0], "O201": [-0.52, -1.16, 0.72], "Zr2": [-0.87, 0.81, 1.76], "Si158": [-1.98, -1.24, -0.14], "O188": [-2.64, 0.14, 0.33], "O124": [1.03, 0.8, 2.4], "O144": [1.92, -1.98, 0.62], "O261": [-1.03, 2.54, 0.69], "O252": [-1.66, -1.71, -1.62], "O258": [0.37, 2.82, -1.53], "Si174": [0.21, 3.32, -0.03], "Hf7": [0.52, -2.62, 2.02], "O249": [3.44, 0.3, 0.61], "O139": [-2.76, -2.32, 0.78], "O223": [1.57, 3.25, 0.84], "O99": [-0.24, -1.33, 3.51], "O112": [-2.39, 0.13, 2.92]}}, "change of HSE06's formation energy in a cell of twice the area, eV": 0.0, "higher_forms_without_the_electronic_search": {"r²SCAN": [{"eV_higher": 0.2, "net_spin_moment_mu_B": 0, "new_bonds_angstrom": {"O133–O262": 1.48, "Si184–O262": 1.66}, "broken_bonds_angstrom": {"O133–Si184": 2.22}}, {"eV_higher": 0.33, "net_spin_moment_mu_B": 0, "new_bonds_angstrom": {"Si174–O262": 1.64, "O258–O262": 1.48}, "broken_bonds_angstrom": {"Si174–O258": 2.34}}, {"eV_higher": 0.41, "net_spin_moment_mu_B": 0, "new_bonds_angstrom": {"Zr2–O262": 2.16, "Si174–O262": 1.85, "O261–O262": 1.52}}, {"eV_higher": 0.52, "net_spin_moment_mu_B": 0, "new_bonds_angstrom": {"Si174–O262": 1.76, "O258–O262": 1.52}}, {"eV_higher": 0.69, "net_spin_moment_mu_B": 2, "new_bonds_angstrom": {"Zr2–O262": 2.33, "Si174–O262": 1.74}}]}}, {"charge": "−1", "formation_energy_eV": {"HSE06": 3.77, "HISS": 4.27, "r²SCAN": 2.74}, "in_HSE06": {"net_spin_moment_mu_B": 1, "atoms": [{"atom": "O262", "bonds_angstrom": {"Si184": 1.593, "Si174": 1.609}, "bond_angles_degrees": [142.6], "iao_charge": -0.9}, {"atom": "O258", "bonds_angstrom": {"Si174": 1.816, "Zr2": 2.277}, "bond_angles_degrees": [93.2], "iao_charge": -0.52, "iao_charge_in_the_clean_stack": -0.91}, {"atom": "Zr2", "bonds_angstrom": {"O261": 2.03, "O124": 2.041, "O112": 2.047, "O201": 2.179, "O188": 2.268, "O258": 2.277, "O110": 2.278}, "iao_charge": 1.64, "iao_charge_in_the_clean_stack": 1.65}, {"atom": "O99", "bonds_angstrom": {"Hf18": 2.059, "Hf7": 2.145, "Zr11": 2.16}, "bond_angles_degrees": [105.2, 125.6, 128.8], "iao_charge": -0.81, "iao_charge_in_the_clean_stack": -0.82}, {"atom": "Si184", "bonds_angstrom": {"O262": 1.593, "O221": 1.595, "O140": 1.599, "O133": 1.617}, "bond_angles_degrees": [104.9, 106.2, 107.7, 111.7, 113.0, 113.5], "iao_charge": 1.87, "iao_charge_in_the_clean_stack": 1.86}], "new_bonds_angstrom": {"Zr2–O258": 2.28, "Si174–O262": 1.61, "Si184–O262": 1.59}, "broken_bonds_angstrom": {"Zr2–O99": 2.98, "Si184–O258": 3.7}, "largest_move_of_a_host_atom_angstrom": {"within 5 Å": 2.24, "beyond": 0.16}, "hirshfeld_spins": {"O258": 0.79}, "hyperfine_couplings_MHz": [{"atom": "O258", "isotope": "O-17", "isotropic": -41.7, "principal_values": [-303.0, 88.1, 90.0]}, {"atom": "O124", "isotope": "O-17", "isotropic": -32.6, "principal_values": [-65.5, -16.2, -15.9]}, {"atom": "O262", "isotope": "O-17", "isotropic": -20.3, "principal_values": [-38.9, -11.1, -10.9]}, {"atom": "Si174", "isotope": "Si-29", "isotropic": 18.6, "principal_values": [17.5, 19.0, 19.3]}], "localised_orbitals": [{"eV": 3.43, "spin": "down", "filling": 0.0, "share_on_the_near_atoms": 0.85, "largest_shares": {"O258": 0.73}}], "included_correction_for_periodic_images_eV": 0.03, "near_atoms_angstrom": {"O258": [0.7, 1.26, 0.11], "O201": [-0.52, -1.19, 0.87], "Zr2": [-0.88, 0.8, 1.68], "Si158": [-1.86, -1.33, -0.04], "O188": [-2.53, 0.11, 0.28], "O124": [1.03, 0.77, 2.4], "O252": [-1.55, -1.77, -1.54], "O144": [1.95, -2.0, 0.6], "O261": [-1.21, 2.55, 0.69], "Si174": [0.28, 3.03, 0.05], "Hf7": [0.49, -2.59, 1.98], "O262": [0.38, 2.93, -1.55], "O249": [3.52, 0.24, 0.63], "O139": [-2.83, -2.34, 0.77], "O112": [-2.37, 0.12, 2.9], "O223": [1.65, 3.33, 0.96], "O99": [-0.22, -1.38, 3.6], "O133": [-1.98, 2.47, -2.76], "O110": [-1.19, 2.41, 3.26], "Si184": [-0.49, 3.08, -2.88], "Zr11": [1.51, -0.28, 4.28], "O221": [0.25, 2.25, -4.03], "Hf18": [-2.07, -1.37, 4.49], "O140": [-0.52, 4.66, -3.18]}}, "change of HSE06's formation energy in a cell of twice the area, eV": -0.01, "higher_forms_without_the_electronic_search": {"r²SCAN": [{"eV_higher": 0.32, "net_spin_moment_mu_B": 1, "new_bonds_angstrom": {"Zr2–O262": 2.22, "Hf6–O262": 2.16, "Si174–O262": 1.67}, "broken_bonds_angstrom": {"Zr2–O99": 3.22}}]}}, {"charge": "−2", "formation_energy_eV": {"HSE06": 5.38, "HISS": 6.53, "r²SCAN": 3.64}, "in_HSE06": {"net_spin_moment_mu_B": 0, "atoms": [{"atom": "O262", "bonds_angstrom": {"Si174": 1.706, "Hf6": 2.13, "Zr2": 2.161}, "bond_angles_degrees": [99.1, 103.2, 108.1], "iao_charge": -0.84}, {"atom": "Zr2", "bonds_angstrom": {"O261": 2.03, "O124": 2.048, "O112": 2.125, "O262": 2.161, "O201": 2.18, "O110": 2.266, "O188": 2.271}, "iao_charge": 1.65, "iao_charge_in_the_clean_stack": 1.65}, {"atom": "O99", "bonds_angstrom": {"Hf18": 2.016, "Hf7": 2.106, "Zr11": 2.216}, "bond_angles_degrees": [103.7, 123.9, 131.8], "iao_charge": -0.8, "iao_charge_in_the_clean_stack": -0.82}], "new_bonds_angstrom": {"Zr2–O262": 2.16, "Hf6–O262": 2.13, "Si174–O262": 1.71}, "broken_bonds_angstrom": {"Zr2–O99": 3.24}, "largest_move_of_a_host_atom_angstrom": {"within 5 Å": 0.38, "beyond": 0.18}, "included_correction_for_periodic_images_eV": 0.16, "near_atoms_angstrom": {"O201": [-0.49, -1.16, 0.85], "O262": [0.88, 1.51, 0.45], "Zr2": [-0.83, 0.86, 1.6], "Si158": [-1.84, -1.33, -0.03], "O188": [-2.51, 0.11, 0.28], "O124": [0.94, 0.54, 2.58], "O252": [-1.54, -1.77, -1.55], "O144": [1.97, -1.99, 0.66], "O261": [-1.21, 2.59, 0.61], "Si174": [0.36, 3.09, 0.07], "Hf7": [0.47, -2.57, 2.01], "O258": [0.44, 3.02, -1.54], "O249": [3.52, 0.15, 0.62], "Hf6": [2.5, 1.84, 1.8], "O112": [-2.33, 0.11, 2.9], "O139": [-2.79, -2.35, 0.78], "O99": [-0.24, -1.54, 3.7], "O223": [1.79, 3.58, 0.89], "O110": [-1.18, 2.41, 3.22], "Zr11": [1.49, -0.31, 4.34], "Hf18": [-2.08, -1.37, 4.5]}}, "change of HSE06's formation energy in a cell of twice the area, eV": -0.06, "higher_forms_without_the_electronic_search": {"r²SCAN": [{"eV_higher": 0.54, "net_spin_moment_mu_B": 0, "new_bonds_angstrom": {"Zr2–O262": 2.13, "Si174–O262": 1.59}, "broken_bonds_angstrom": {"Zr2–O99": 3.09, "Si174–O227": 2.67}}, {"eV_higher": 0.98, "net_spin_moment_mu_B": 0, "new_bonds_angstrom": {"Zr2–O262": 2.21, "Zr5–O95": 2.54, "Hf6–O144": 2.2, "Hf6–O262": 2.02, "Si174–O262": 1.79}, "broken_bonds_angstrom": {"Zr2–O99": 3.11, "Hf6–O96": 3.35, "Hf6–O113": 3.29, "Hf10–O150": 3.34, "O144–Si171": 3.35}}, {"eV_higher": 1.71, "net_spin_moment_mu_B": 0, "new_bonds_angstrom": {"Zr2–O262": 2.72, "Si158–O262": 1.66, "Si174–O262": 1.66}, "broken_bonds_angstrom": {"Zr1–O223": 3.2, "Hf9–O91": 3.0, "O139–Si158": 2.78, "Si174–O227": 2.75}}]}}], "to_add_to_HSE06's_formation_energies_eV": {"with O from amorphous SiO₂ that is in equilibrium with the element Si": 4.29}, "charges_tried_and_not_held": {"HSE06": {"+1": "the charge or a change of bonds went elsewhere in the stack"}, "r²SCAN": {"+1": "the charge or a change of bonds went elsewhere in the stack"}}, "agreement_of_the_functionals": {"formation_energies_of_one_sign": "3 of 3"}, "run_times": ["r²SCAN relaxation in our DFT code, 15 runs (261 to 262 atoms): 112 to 2,771 s each on 16 vCPUs (AMD EPYC, Intel Xeon, Intel Xeon Platinum 8488C).", "search of the defect's forms with the learned potential PET-MAD, 2 runs (262 atoms): 373 to 435 s each on 16 vCPUs (AMD EPYC).", "r²SCAN single point with a search for lower states in our DFT code, 4 runs (261 to 262 atoms): 239 to 583 s each on 16 vCPUs (AMD EPYC, AMD EPYC 9755, Intel Xeon).", "r²SCAN rough single points on the proposed forms in our DFT code, 4 runs (262 atoms): 142 to 443 s each on 16 vCPUs (AMD EPYC, Intel Xeon).", "relaxations with a learned potential, and not DFT, 6 runs (262 atoms): 8 to 19 s each on one shared H100.", "r²SCAN relaxation in our DFT code, 15 runs (261 to 262 atoms): 14 to 46 s each on one H100.", "r²SCAN single point with a search for lower states in our DFT code (262 atoms): 25 s on one H100.", "HSE06 relaxation in our DFT code (261 atoms): 552 s on 16 vCPUs (AMD EPYC).", "HSE06 single point with a search for lower states in our DFT code (261 atoms): 51 s on one H200.", "HSE06 relaxation in our DFT code, 9 runs (262 to 523 atoms): 20 to 158 s each on one H100.", "HSE06 single point with a search for lower states in our DFT code, 5 runs (262 atoms): 54 to 164 s each on one H100.", "HISS single point with a search for lower states in our DFT code, 3 runs (261 to 262 atoms): 76 to 87 s each on one H100.", "HISS single point with a search for lower states in our DFT code (262 atoms): 1,190 s on 32 vCPUs (AMD EPYC).", "TASK single point with a search for lower states in our DFT code, 3 runs (262 atoms): 17 to 22 s each on one H100.", "TASK single point with a search for lower states in our DFT code (261 atoms): 261 s on 16 vCPUs (AMD EPYC).", "HSE06 relaxation in our DFT code (522 atoms): 51 s on one H200."]}